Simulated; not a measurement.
{"material": "amorphous Ga₀.₉Al₀.₁O₁.₅ on GaN", "family": "amorphous insulators on GaN and silicon carbide", "design": {"channel": "GaN", "host": "Ga", "guest": "Al", "share": 0.1, "nitrogen": 0}, "what": "one cell of amorphous Ga₀.₉Al₀.₁O₁.₅", "formula": "Al5Ga45O75", "method": "Quenched from the melt with the learned potential PET-MAD, which also gave the vibrations, and relaxed with its cell in r²SCAN (our DFT code). The gap with vibrations is from one snapshot, so its difference from the gap at rest is noisy. A gap is at Γ. It passes over one filled level for every 20 anions, and up to as many empty ones that are spread over fewer than ten atoms. The optical permittivity is from r²SCAN in VASP.", "check_against_measurements": {"summary": "Barriers for holes were compared with 18 photoemission values from three groups, mostly of simple oxides on GaN. A change of insulator within one group's values was 0.63 eV off, against 1.03 eV for predicting no change, but among the metal oxides alone it was hardly better than predicting no change. Barriers for electrons failed the same check (1.6 eV off, no better than no change), and oxynitrides, the interface's own dipole and the other properties are unchecked.", "properties": {"barrier for holes": {"bar": "missed, with an error in a change of 0.63 eV, where 0.5 was allowed and predicting no change gives 1.03", "least_change_taken_as_resolved": "0.65 eV"}}, "failed": {"barrier for electrons": "an error in a change of 1.63 eV, against a bar of 0.50 and 1.60 for predicting no change"}}, "known_limit": "Against 12 measured cases on GaN and SiC, ten of this method's conduction edges were within about 0.8 eV, as often high as low. MgO's was about 3 eV too low, and that of an oxide of Al and Ti 1.5 eV too high. So a change in the barrier for electrons between insulators was no better than predicting none.", "caveats": ["By our own rule, a cell is partly crystallised if its cations' strongest Bragg peak is over half a perfect crystal's. Glassy ones have 0.15 to 0.4 of it, and some lie between.", "The hybrid's gaps of these glasses can miss those of real films by about 2 eV either way. Silica's is 9.9 eV against a measured 8.9 (Afanas'ev and Stesmans, 2000), and MgO's barriers on GaN are 2.3 eV for holes and 0.1 for electrons, against a measured 1.2 and 2.8 (Supardan and colleagues, 2019)."], "quench_ps": 15.0, "partly_crystallised": false, "density_g_cm3": 4.371, "optical_permittivity_zz": 3.072, "gap_ev": {"r2scan": 2.747, "hse06": 3.891, "dielectric_dependent_pbe0": 5.392, "dielectric_dependent_pbe0_with_vibrations": 5.174}, "cations": {"Al": {"anions_around": 4.4, "median_bond_angstrom": 1.798}, "Ga": {"anions_around": 4.378, "median_bond_angstrom": 1.878}}, "largest_force_left_ev_angstrom": 0.016, "structure_from_learned_potential": {"lattice_angstrom": [[11.927, 0.0, 0.0], [0.0, 11.927, 0.0], [0.0, 0.0, 11.927]], "sites_fractional": [["O", 0.4885, 0.6122, 0.9752], ["O", 0.6966, 0.9734, 0.604], ["Ga", 0.8996, 0.2143, 0.5456], ["O", 0.6294, 0.8438, 0.186], ["Ga", 0.6928, 0.889, 0.7335], ["O", 0.8261, 0.4271, 0.0115], ["O", 0.2266, 0.3128, 0.8787], ["Ga", 0.0135, 0.0636, 0.3543], ["Ga", 0.4035, 0.9038, 0.203], ["O", 0.5223, 0.5749, 0.7091], ["O", 0.0979, 0.741, 0.5401], ["O", 0.4885, 0.5542, 0.2], ["Ga", 0.7973, 0.4493, 0.4948], ["Al", 0.2005, 0.6545, 0.4821], ["O", 0.5842, 0.9408, 0.8257], ["Ga", 0.588, 0.0942, 0.5683], ["O", 0.3787, 0.1228, 0.319], ["Ga", 0.1478, 0.8338, 0.2548], ["O", 0.5194, 0.5041, 0.4537], ["Ga", 0.4243, 0.6947, 0.6686], ["O", 0.5881, 0.3766, 0.0674], ["O", 0.3093, 0.8642, 0.9701], ["O", 0.9992, 0.1531, 0.2358], ["Ga", 0.5158, 0.1078, 0.0867], ["O", 0.4799, 0.336, 0.8621], ["O", 0.0484, 0.3423, 0.0827], ["Al", 0.2228, 0.407, 0.7523], ["O", 0.213, 0.3085, 0.2484], ["O", 0.9374, 0.696, 0.9469], ["O", 0.2573, 0.9414, 0.2498], ["O", 0.2016, 0.7039, 0.3292], ["Ga", 0.4503, 0.8808, 0.4841], ["Ga", 0.599, 0.6265, 0.49], ["O", 0.0181, 0.2925, 0.493], ["O", 0.1436, 0.1003, 0.4308], ["O", 0.665, 0.5403, 0.9006], ["Al", 0.7094, 0.7741, 0.0843], ["Ga", 0.162, 0.3959, 0.9941], ["O", 0.4116, 0.7506, 0.2273], ["O", 0.5073, 0.2239, 0.5064], ["Ga", 0.4494, 0.4561, 0.7649], ["O", 0.3083, 0.4236, 0.0489], ["Ga", 0.7867, 0.7618, 0.3057], ["Ga", 0.1986, 0.7669, 0.9824], ["O", 0.5901, 0.1533, 0.9564], ["O", 0.1388, 0.322, 0.6591], ["Ga", 0.3638, 0.3037, 0.9606], ["O", 0.0967, 0.7981, 0.1092], ["Ga", 0.3454, 0.2443, 0.2249], ["O", 0.0929, 0.9163, 0.6955], ["Ga", 0.9582, 0.469, 0.0556], ["O", 0.2635, 0.3152, 0.4573], ["Ga", 0.9515, 0.8763, 0.6919], ["Ga", 0.6323, 0.9715, 0.289], ["O", 0.3546, 0.3807, 0.6701], ["O", 0.871, 0.1598, 0.6846], ["O", 0.8394, 0.9046, 0.7953], ["O", 0.6115, 0.1677, 0.7066], ["O", 0.4635, 0.9686, 0.0833], ["O", 0.3011, 0.9219, 0.4893], ["O", 0.5068, 0.7463, 0.5418], ["Ga", 0.8393, 0.6108, 0.6627], ["Ga", 0.1828, 0.7916, 0.6918], ["O", 0.4775, 0.9907, 0.592], ["O", 0.1501, 0.7199, 0.8398], ["O", 0.6443, 0.0843, 0.4217], ["Ga", 0.0621, 0.4438, 0.5908], ["Ga", 0.6168, 0.3065, 0.9398], ["O", 0.1143, 0.5146, 0.7252], ["O", 0.3097, 0.5073, 0.3136], ["O", 0.6718, 0.6393, 0.1304], ["Ga", 0.3091, 0.6328, 0.222], ["Ga", 0.5916, 0.6673, 0.847], ["O", 0.9263, 0.5129, 0.5636], ["Ga", 0.9419, 0.5351, 0.3132], ["Ga", 0.7939, 0.9766, 0.4872], ["Ga", 0.5953, 0.527, 0.0555], ["O", 0.0352, 0.9028, 0.3403], ["O", 0.765, 0.9097, 0.3508], ["O", 0.6989, 0.7716, 0.9421], ["O", 0.9641, 0.5799, 0.164], ["Ga", 0.3355, 0.0163, 0.6575], ["O", 0.473, 0.3132, 0.2859], ["O", 0.725, 0.3324, 0.8302], ["Ga", 0.5312, 0.1801, 0.3534], ["Ga", 0.7484, 0.2435, 0.7077], ["O", 0.3139, 0.8749, 0.7161], ["Ga", 0.1565, 0.2232, 0.536], ["Ga", 0.9915, 0.7984, 0.4518], ["O", 0.47, 0.7578, 0.8023], ["O", 0.7128, 0.7264, 0.7381], ["O", 0.9157, 0.6913, 0.3642], ["Ga", 0.3751, 0.2774, 0.5589], ["O", 0.0566, 0.4278, 0.3074], ["O", 0.9403, 0.7157, 0.7256], ["O", 0.891, 0.8661, 0.546], ["O", 0.8778, 0.5272, 0.7903], ["O", 0.492, 0.9223, 0.341], ["O", 0.8149, 0.4624, 0.3469], ["O", 0.2872, 0.1498, 0.6011], ["O", 0.3946, 0.0528, 0.8098], ["Ga", 0.8291, 0.757, 0.8554], ["Al", 0.1998, 0.4187, 0.3665], ["Al", 0.785, 0.4615, 0.8791], ["O", 0.1569, 0.5139, 0.4805], ["Ga", 0.5446, 0.0867, 0.8218], ["O", 0.597, 0.1115, 0.2191], ["O", 0.2566, 0.6431, 0.072], ["O", 0.3172, 0.5135, 0.8317], ["O", 0.6539, 0.6946, 0.3576], ["O", 0.8399, 0.79, 0.1561], ["O", 0.8952, 0.0877, 0.4531], ["O", 0.3884, 0.205, 0.0784], ["Ga", 0.0336, 0.6064, 0.8262], ["Ga", 0.0598, 0.2885, 0.2274], ["O", 0.2842, 0.6821, 0.6067], ["O", 0.7709, 0.3117, 0.5605], ["Ga", 0.5588, 0.6941, 0.231], ["Ga", 0.4013, 0.8925, 0.8524], ["Ga", 0.2732, 0.0292, 0.3847], ["Ga", 0.963, 0.7194, 0.0962], ["Ga", 0.4652, 0.4623, 0.3208], ["Ga", 0.3473, 0.5606, 0.9765], ["O", 0.0704, 0.514, 0.9537], ["O", 0.7241, 0.5724, 0.5633]]}, "structure_after_r2scan": {"lattice_angstrom": [[12.389, 0.186, 0.016], [0.186, 11.711, -0.045], [0.016, -0.045, 11.713]], "sites_fractional": [["O", 0.4841, 0.6061, 0.9773], ["O", 0.7021, 0.9783, 0.5919], ["Ga", 0.9053, 0.2076, 0.5549], ["O", 0.6255, 0.8626, 0.17], ["Ga", 0.7075, 0.8945, 0.724], ["O", 0.8323, 0.4272, 0.0139], ["O", 0.2297, 0.3152, 0.8738], ["Ga", 0.0213, 0.0613, 0.3582], ["Ga", 0.3505, 0.9006, 0.1207], ["O", 0.518, 0.5838, 0.7213], ["O", 0.104, 0.7434, 0.5437], ["O", 0.4729, 0.5892, 0.2393], ["Ga", 0.8018, 0.4445, 0.4933], ["Al", 0.2066, 0.6547, 0.4871], ["O", 0.6105, 0.9458, 0.8237], ["Ga", 0.5877, 0.0962, 0.5604], ["O", 0.3779, 0.1195, 0.3084], ["Ga", 0.1476, 0.8327, 0.2576], ["O", 0.5239, 0.496, 0.4677], ["Ga", 0.421, 0.7085, 0.6816], ["O", 0.5928, 0.3826, 0.073], ["O", 0.2812, 0.8679, 0.9821], ["O", 0.0112, 0.1464, 0.2335], ["Ga", 0.5127, 0.0966, 0.0706], ["O", 0.4779, 0.342, 0.8627], ["O", 0.0559, 0.3364, 0.0765], ["Al", 0.2236, 0.4145, 0.7493], ["O", 0.2151, 0.308, 0.2401], ["O", 0.9375, 0.6993, 0.9491], ["O", 0.2435, 0.9482, 0.2314], ["O", 0.2159, 0.7115, 0.3362], ["Ga", 0.4617, 0.878, 0.4873], ["Ga", 0.6002, 0.6222, 0.4952], ["O", 0.0199, 0.2805, 0.5006], ["O", 0.1508, 0.0917, 0.4304], ["O", 0.6673, 0.5454, 0.9047], ["Al", 0.7056, 0.7711, 0.0884], ["Ga", 0.1674, 0.3981, 0.996], ["O", 0.4001, 0.7765, 0.1956], ["O", 0.4953, 0.2208, 0.5018], ["Ga", 0.4428, 0.463, 0.7642], ["O", 0.3101, 0.4183, 0.0492], ["Ga", 0.7864, 0.7493, 0.3176], ["Ga", 0.1823, 0.7556, 0.9898], ["O", 0.5888, 0.1553, 0.9503], ["O", 0.1446, 0.3259, 0.6577], ["Ga", 0.3622, 0.2978, 0.9505], ["O", 0.0872, 0.7905, 0.1159], ["Ga", 0.3466, 0.2482, 0.2159], ["O", 0.09, 0.9195, 0.7011], ["Ga", 0.9625, 0.4627, 0.0504], ["O", 0.2592, 0.3093, 0.4545], ["Ga", 0.9567, 0.8735, 0.6977], ["Ga", 0.6307, 0.9692, 0.2904], ["O", 0.3523, 0.3882, 0.667], ["O", 0.8676, 0.1514, 0.6927], ["O", 0.8438, 0.9048, 0.7962], ["O", 0.6123, 0.1737, 0.6989], ["O", 0.452, 0.9634, 0.0274], ["O", 0.318, 0.9271, 0.4871], ["O", 0.5065, 0.7417, 0.554], ["Ga", 0.8371, 0.6089, 0.6637], ["Ga", 0.1845, 0.7966, 0.6969], ["O", 0.4863, 0.99, 0.5978], ["O", 0.1443, 0.7234, 0.8427], ["O", 0.6349, 0.0892, 0.4089], ["Ga", 0.0622, 0.4459, 0.5903], ["Ga", 0.611, 0.3102, 0.9404], ["O", 0.1134, 0.5209, 0.724], ["O", 0.3066, 0.5058, 0.3198], ["O", 0.6494, 0.6477, 0.1406], ["Ga", 0.3235, 0.6414, 0.2288], ["Ga", 0.5939, 0.6753, 0.8475], ["O", 0.9264, 0.5094, 0.5618], ["Ga", 0.9457, 0.5263, 0.3167], ["Ga", 0.805, 0.9726, 0.4824], ["Ga", 0.5982, 0.5338, 0.0541], ["O", 0.0363, 0.8975, 0.3441], ["O", 0.7661, 0.9053, 0.3485], ["O", 0.7019, 0.7665, 0.9433], ["O", 0.9686, 0.5719, 0.1661], ["Ga", 0.3451, 0.0146, 0.6564], ["O", 0.4655, 0.3192, 0.2808], ["O", 0.7204, 0.3323, 0.8334], ["Ga", 0.521, 0.1814, 0.3446], ["Ga", 0.7469, 0.24, 0.7086], ["O", 0.3105, 0.8797, 0.7291], ["Ga", 0.1593, 0.2179, 0.5376], ["Ga", 0.9948, 0.791, 0.4553], ["O", 0.4708, 0.7739, 0.8184], ["O", 0.72, 0.7274, 0.7334], ["O", 0.9187, 0.6846, 0.3702], ["Ga", 0.3682, 0.2763, 0.5582], ["O", 0.0592, 0.4185, 0.313], ["O", 0.9409, 0.7111, 0.7258], ["O", 0.8958, 0.862, 0.5498], ["O", 0.8733, 0.5238, 0.7923], ["O", 0.5206, 0.8806, 0.3492], ["O", 0.8215, 0.4572, 0.3434], ["O", 0.2881, 0.1499, 0.6078], ["O", 0.405, 0.0566, 0.8098], ["Ga", 0.8279, 0.7568, 0.8575], ["Al", 0.2, 0.4176, 0.3644], ["Al", 0.7832, 0.4601, 0.8821], ["O", 0.1552, 0.516, 0.4808], ["Ga", 0.5519, 0.0845, 0.8125], ["O", 0.5775, 0.1008, 0.208], ["O", 0.2573, 0.6418, 0.0769], ["O", 0.313, 0.5213, 0.8322], ["O", 0.6561, 0.693, 0.3638], ["O", 0.8305, 0.7732, 0.1631], ["O", 0.9006, 0.0846, 0.4515], ["O", 0.3878, 0.1973, 0.0691], ["Ga", 0.0313, 0.6106, 0.8264], ["Ga", 0.0688, 0.2819, 0.2236], ["O", 0.2873, 0.6862, 0.6135], ["O", 0.778, 0.3067, 0.5616], ["Ga", 0.546, 0.7359, 0.2448], ["Ga", 0.3946, 0.9062, 0.874], ["Ga", 0.2787, 0.0251, 0.3729], ["Ga", 0.9569, 0.715, 0.1031], ["Ga", 0.4575, 0.4681, 0.3359], ["Ga", 0.3491, 0.5579, 0.9813], ["O", 0.0728, 0.5166, 0.9549], ["O", 0.7255, 0.5662, 0.5652]]}, "run_times": ["r²SCAN and HSE06 on the channel's crystal in our DFT code (4 atoms): 11 s on 16 vCPUs (Intel Xeon).", "melt, quench and vibrations of the glass with PET-MAD, 6 runs (125 atoms): 2,692 to 2,818 s each on 4 vCPUs (AMD EPYC).", "r²SCAN relaxation of the glass in our DFT code, 6 runs (125 atoms): 127 to 565 s each on 16 vCPUs (AMD EPYC, Intel Xeon).", "levels of the glass in our DFT code, once with HSE06 and twice with dielectric-dependent PBE0, 6 runs (125 atoms): 370 to 1,237 s each on 16 vCPUs (AMD EPYC, Intel Xeon).", "melt and quench of the insulator on the channel with PET-MAD, 10 runs (307 atoms): 1,261 to 2,136 s each on 16 vCPUs (AMD EPYC).", "r²SCAN relaxation of the stack in our DFT code, 10 runs (397 atoms): 317 to 622 s each on 16 vCPUs (AMD EPYC, Intel Xeon)."]}